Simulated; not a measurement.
{"formula": "BaTiSi3O9", "space_group": "P-6c2", "property": "surface energy and band edges", "of": {"face": "(0 0 0 1)", "termination": "half a plane of BaTi, with 3 O at 1.11 Å beneath it as cut"}, "method": {"name": "r²SCAN on a slab, with HSE06 for the band edges that are marked so", "program": "dft", "known_error": "In our tests on ten faces, ionisation energies were on average 0.4 eV off in HSE06 and 0.8 in r²SCAN, and up to 1.1 and 1.7 too low (MgO), and seven faces' affinities 0.3 and 0.4 eV off on average, and up to 0.9 and 1.2; the surface energy is untested."}, "notes": ["The band edges are the crystal's own, and leave out the face's states in the gap.", "The cut leaves half of one plane on each side, and a face that ends in a whole plane can have very different values.", "The slab is bare and stoichiometric. A learned potential (PET-OMat) chose its cut and starting positions, from which r²SCAN relaxed it, with its middle held. A reconstruction may have been missed.", "The remaining notes are on the crystal's structure and ground state.", "In a wide-gap oxide of Ti, V, Nb, Ta, Mo or W, the gap in r²SCAN is typically 0 to 15% below the measured edge of absorption, by our tests."], "caution": "Some of these results are doubtful; see the notes after them.", "values": {"surface_energy_J_per_m2": 1.72, "ionisation_energy_eV": 3.97, "electron_affinity_eV": 0.28, "ionisation_energy_hse06_eV": 4.7, "electron_affinity_hse06_eV": -0.33, "gap_at_face_eV": 0.59, "filled_surface_states_above_valence_top_eV": 0.64, "empty_surface_states_below_conduction_bottom_eV": 2.46, "tensile_surface_stress_averaged_over_directions_N_per_m": -2.6, "outer_atoms_move_out_from_slab_middle_A": {"Ti": -0.52, "Ba": 0.11}}, "structure": {"cell": {"a": 6.653, "c": 9.797}, "sites": [["Ba", "2a", 0, 0, 0], ["Ti", "2c", "1/3", "2/3", 0], ["Si", "6k", 0.448, 0.0443, 0.25], ["O", "6k", 0.4123, 0.2722, 0.25], ["O", "12l", 0.0969, 0.4211, 0.1131]], "relaxed_in": "r²SCAN", "starting_structure": "a measured one from the Crystallography Open Database", "slab": {"atoms": 168, "thickness_A": 29.4, "surface_cell": {"a": 6.65, "b": 11.52, "gamma": 90.0}}}, "ground_state": {"method": "r²SCAN", "program": "dft", "energy_above_hull_meV_per_atom": 0, "magnetic_order": "none"}, "notes_on_the_results": {"notes": ["Relaxing moves Ba atoms by up to 2.0 Å, so the values are of a face that has rearranged, and may no longer end as it was cut.", "The cut breaks 7.8 Ba–O (2.77 Å) and 7.8 Ti–O (1.95 Å) bonds per nm², besides 7.8 Ba–O (3.44 Å) contacts, for the two new faces together.", "Another cut of this face, which the learned potential puts about as low or lower, wasn't calculated to the end or failed a check."]}, "run_times": {"this_property": ["The learned potential PET-OMat, first guess at the structure, which DFT may not use (28 atoms): 10 s on 4 vCPUs (AMD EPYC).", "The learned potential PET-OMat, screening and relaxations of candidate slabs, 5 runs: from 3.6 min (at most 128 atoms, 1 face) to 13 min (at most 128 atoms, 9 faces) on 16 vCPUs, summing to 37 min.", "r²SCAN single point, 19 runs: from 17 s (56 atoms, 24 k-points) to 16 min (168 atoms, 45 k-points, cell with vacuum) on 16 vCPUs (AMD EPYC), summing to 63 min.", "r²SCAN single point, 5 runs (28 atoms): from 32 s (40 k-points) to 4.9 min (648 k-points) on 4 vCPUs, summing to 8.7 min.", "r²SCAN relaxation in a fixed cell, 4 runs (cell with vacuum): from 84 s (84 atoms, 6 k-points, 7 steps) to 3.8 min (140 atoms, 6 k-points, 8 steps) on 16 vCPUs (AMD EPYC), summing to 11 min.", "r²SCAN single point with band energies, 2 runs (bands at 14 k-points, cell with vacuum): 5.5 min (140 atoms, 10 k-points) and 5.7 min (168 atoms, 15 k-points) on 16 vCPUs (AMD EPYC).", "r²SCAN single point with band energies, 2 runs (28 atoms, bands at 1 k-point): 18 s (48 k-points) and 19 s (18 k-points) on 4 vCPUs (AMD EPYC).", "HSE06 single point with band energies (28 atoms, 18 k-points, bands at 1 k-point): 19 s on 16 vCPUs (AMD EPYC).", "HSE06 single point, 2 runs (6 k-points, cell with vacuum): 40 min (84 atoms) and 52 min (112 atoms) on 32 vCPUs (AMD EPYC).", "Together these used 82 vCPU-hours.", "These runs were for 5 cuts of its faces together."]}}